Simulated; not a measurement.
{"formula": "CdZn3Se4", "space_group": "P-43m", "property": "point defect", "of": {"defect": "Cd on Zn's site"}, "method": {"name": "HSE06 supercell at one k-point, with the atoms held where r²SCAN left them after a search in PBEsol, and corrected for its size", "program": "VASP 6.6.1, with our DFT code for the band gap and the permittivities, and pydefect 0.10.1 for the correction", "known_error": "This sort of defect wasn't checked systematically, but donors' levels deeper than 0.1 eV were 0.3 eV from measured ones on average, and anion vacancies' 0.5 eV."}, "notes": ["VASP then ran HSE06 on one of the defect's structures and on the perfect cell, with the atoms held. Those are the states that were stable in r²SCAN or might become so, and the hybrid hasn't tested any other charge. The valence-band top is the perfect cell's highest level, moved by r²SCAN's step from its k-point to the true top, and the gap of 2.1 eV is HSE06's by our DFT code.", "An electron that might trap itself beside it wasn't sought. Only the nearest neighbours are listed, so longer bonds may be left out.", "The remaining notes are on the crystal's structure and ground state.", "The gap in r²SCAN is typically 20 to 30% too narrow, by our tests."], "caution": "The crystal's structure or ground state is in some doubt; see the notes after the results.", "structure": {"cell": {"a": 5.783}, "sites": [["Cd", "1a", 0, 0, 0], ["Zn", "3c", 0, 0.5, 0.5], ["Se", "4e", 0.2615, 0.2615, 0.2615]], "relaxed_in": "r²SCAN", "starting_structure": "a calculated one from the Materials Project"}, "values": {"host_band_gap_eV": 2.1, "stable_charges": [0], "transition_levels": []}, "ground_state": {"method": "r²SCAN", "program": "our DFT code", "energy_above_hull_meV_per_atom": 14, "magnetic_order": "none"}, "notes_on_the_results": {"notes": ["Charges from +2 to −2 were calculated, in a supercell of 48 atoms whose images lie 10.0 Å apart. There, at one mean-value k-point, away from Γ, VASP relaxed 17 defect structures with PBEsol, and then, with r²SCAN, the best at each charge that the defect held. A relaxation stops, often at its first step in the second functional, once it is predicted to gain under 4 meV more in the first or 8 meV in the second, and that gain is counted. One that runs out of steps may have up to 50 meV left. The size correction (after Kumagai and Oba) uses a static permittivity of 9.7.", "The defect is neutral at every Fermi level, with no level found in the gap. No positive state was found to be stable in the gap. No negative state was found to be stable in the gap.", "Counting from the valence-band top, the study from r²SCAN's energies, in the same gap, has no level in the gap.", "At a charge of 0, it has 4 Se at 2.62 Å, where Zn had 4 Se at 2.47 Å.", "The remaining notes are on the crystal's structure and ground state.", "Learned potentials relaxed some other structures of this formula and put them higher, and DFT didn't calculate them, so one may still be lower."]}, "run_times": {"this_property": ["Our DFT code, r²SCAN single point (8 atoms, 54 k-points): 6 s on 4 vCPUs (Intel Xeon).", "Our DFT code, HSE06 single point (8 atoms, 54 k-points): 16 s on 16 vCPUs (Intel Xeon).", "Our DFT code, r²SCAN single point with band energies (8 atoms, 5×5×5 k-mesh, bands at 4 k-points): 6 s on 4 vCPUs (Intel Xeon).", "Our DFT code, r²SCAN DFPT Γ-point phonons, permittivity and Born charges with their ground state (8 atoms, 5×5×5 k-mesh, 7×7×7 k-mesh for the density and further k-points of its own for the field's response): 54 s on 16 vCPUs (Intel Xeon).", "pydefect, finite-size charge corrections, 17 runs: 2 to 5 s each on 4 vCPUs (AMD EPYC), summing to 50 s.", "Its runs, timed or not, include those on the perfect crystal, and the semilocal search for the defect's structures."]}}